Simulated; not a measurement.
{"formula": "SrLaPt", "space_group": "P4/mmm", "property": "plasma frequency and Fermi velocity", "method": {"name": "r²SCAN", "program": "The DFT code and BoltzTraP2 26.3.1", "known_error": "In our tests on 28 metals, its plasma frequencies missed the measured ones by 13% in the median and were mostly too high, most of all in the magnets Fe and FeSn, at 1.7 and 2.6 times the measured."}, "notes": ["BoltzTraP2 interpolated the bands from 189 irreducible k-points. The sums over the Fermi surface are at 300 K, without spin–orbit coupling. The plasma frequency is Drude's, unscreened. All electrons are taken to have one mean free path λ, which isn't calculated. Correlations that make electrons heavier are left out."], "structure": {"cell": {"a": 4.16, "c": 6.19}, "sites": [["Sr", "1a", 0, 0, 0], ["La", "1d", 0.5, 0.5, 0.5], ["Pt", "1b", 0, 0, 0.5]], "relaxed_in": "r²SCAN", "starting_structure": "a calculated one from the Alexandria database"}, "values": {"plasma_frequency_eV": 3.46, "rms_fermi_velocity_1e5_m_per_s": 4.88, "resistivity_times_mean_free_path_1e-16_ohm_m2": 21.5, "lowest_plasma_frequency_eV": 2.88, "highest_plasma_frequency_eV": 3.72, "resistivity_times_mean_free_path_along_best_axis_1e-16_ohm_m2": 19.2, "resistivity_times_mean_free_path_along_worst_axis_1e-16_ohm_m2": 28.4}, "ground_state": {"method": "r²SCAN", "program": "dft", "energy_above_hull_meV_per_atom": 14, "magnetic_order": "none"}, "notes_on_the_results": {"notes": ["The plasma frequency is 3.72 eV in the ab plane and 2.88 along c, with a root mean square of 3.46. On their own k-mesh, these sums have 0.69 states per eV and atom at the Fermi level.", "The resistivity times λ is 19.2 × 10⁻¹⁶ Ω m² in the ab plane and 28.4 along c, with a harmonic mean of 21.5."]}, "run_times": {"this_property": ["r²SCAN single point with band energies, 3 runs (3 atoms, 392 k-points): from 7 s (bands at 189 k-points) to 12 s (bands at 320 k-points) on 4 vCPUs (Intel Xeon), summing to 27 s.", "BoltzTraP2, band interpolation and Boltzmann transport, 2 runs (3 atoms, 3 bands): 5 s (75 irreducible k-points) and 6 s (189 irreducible k-points) on 4 vCPUs (AMD EPYC).", "Together these used 2.5 vCPU-minutes."]}}